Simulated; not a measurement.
{"molecule": "MgCp(NHtBu)", "what": "The cross section and rate for the ionisation of (tert-butylamido)(cyclopentadienyl)magnesium by electrons, with its polarisability, in the gas", "formula": "C9H15MgN", "ligands": {"Cp": "cyclopentadienyl", "NHtBu": "tert-butylamido"}, "about": "Each species is calculated as one molecule in vacuum, in its lowest form found. Molecules are chosen to fill series, and some have never been made.", "series": ["The ions of Mg(NHtBu)X, in the gas", "The ions of MgCpX, in the gas"], "method": {"structure": "The lowest form found of the neutral, a singlet, from starts that the learned potential OrbMol-v2 proposed. It was relaxed in ωB97X-D3(BJ), in PySCF.", "cross_section": "The binary-encounter-Bethe (BEB) model of Kim and Rudd (Phys. Rev. A 50, 3954), a formula with no fitted constant, on the binding and kinetic energies of Hartree–Fock orbitals from PySCF 2.15.1. Those are in def2-TZVP. The level with the largest share (87%) of the orbital that ωB97X-D3(BJ)'s ion lacks is moved to ωB97M-V's vertical ionisation energy, as is any that lies above that, and the others keep Hartree–Fock's energies, which are often too deep. The rates depend strongly on those levels, so they're rougher than the peak. It's the total over all the ions that a collision gives, but leaves out excitation followed by autoionisation. Orbitals of like energies are listed together. Atoms beyond Ne have that basis uncontracted, and SBKJC core potentials, after Huo and Kim (Chem. Phys. Lett. 319, 576). Ionisation from those cores is left out.", "on_G₀W₀'s_levels": "The same sum, on ωB97X-D3(BJ)'s orbitals in that basis, with their binding energies from PySCF's G₀W₀ (density-fitted, by analytic continuation), and with no level moved. Each estimates a band of the photoelectron spectrum, without spin–orbit coupling, though beyond about 20 eV a real band often breaks up into satellites. Levels that DFT puts deeper than 40 eV only keep DFT's energies, and are marked so. A level's make-up is Löwdin's, in the free atoms' orbitals.", "dipole_and_polarisability": "ωB97M-V without its VV10 term, in PySCF, with all electrons in x2c-TZVPPall and diffuse functions. The polarisability is the electronic part alone, from the dipole in small static fields."}, "checks_against_measurements": ["On 13 measured peak cross sections of main-group molecules (etchants, CO2 and halides of Si, Ga, Ge and Sn), BEB on Hartree–Fock's levels is off by a mean of 1.54 Å² (20.6%), and it misses the limits that were set beforehand (20% in values, 50% in their differences, and 85% of those with the right sign). Its mean signed error is -9.8%, and its largest is 3.71 Å². Its differences between related molecules are 38% off, and 10 of the 11 that are clearly not zero have the right sign. On those 13, BEB on G₀W₀'s levels is off by 22.7%, and misses the limits too. On 7 more (alcohols, oxides of nitrogen and C2H2), which are too few to judge, the two are off by 12.5% and 20.6%, or 16.1% and 19.5% with a rough value for SiMe4.", "The rates, and the cross sections away from the peak, aren't checked.", "On 240 measured photoelectron bands up to 20 eV, of 50 small closed-shell molecules with no metal (matched in order), G₀W₀ is off by a mean of 0.24 eV (1.6%) and at most 1.0 eV, which passes the limit of 3% that was set beforehand. On 58 measured first bands of closed shells, many with heavy atoms, G₀W₀ is off by a mean of 0.15 eV (1.3%) and at most 0.5 eV, which passes the limit of 3% that was set beforehand. Radicals' aren't checked.", "On 16 measured polarisabilities (of hydrides, halides, three metallocenes and OsO4), ωB97M-V is off by a mean of 0.31 Å³ (3.6%), which passes the limit of 6% that was set beforehand, as do its trends. It had no case like this one, so this counts as unchecked."], "vertical_ionisation_energy_eV": {"ωB97M-V": 7.44, "PBE0-D3(BJ)": 7.22, "r²SCAN-D4": 7.11, "B2GP-PLYP-D3(BJ)": 7.41}, "Hartree–Fock_orbitals_[binding_eV,kinetic_eV,electrons]": [[8.5, 38.9, 2, "moved to the ionisation energy"], [9.0, 28.4, 4], [11.4, 38.9, 2], [12.5, 34.4, 4], [13.6, 28.2, 2], [13.6, 33.8, 2], [14.3, 30.0, 2], [14.4, 35.0, 4], [14.6, 26.0, 2], [15.0, 29.2, 4], [15.0, 33.2, 2], [16.1, 26.4, 4], [16.8, 27.9, 2], [19.2, 25.8, 2], [19.7, 36.8, 2], [20.1, 35.5, 4], [25.0, 34.6, 4], [26.2, 41.0, 4], [26.7, 42.6, 2], [30.9, 41.1, 2], [31.9, 37.4, 2], [305.4, 435.9, 18], [420.9, 601.9, 2]], "BEB_cross_section_Å²": {"8 eV": 0.129, "10 eV": 0.989, "12 eV": 2.21, "15 eV": 4.59, "20 eV": 10.2, "30 eV": 18.5, "50 eV": 25.3, "70 eV": 26.6, "100 eV": 25.7, "200 eV": 20.2, "500 eV": 11.7, "1000 eV": 7.09}, "its_peak": {"eV": 72, "Å²": 26.6}, "BEB_rate_coefficient_for_Maxwellian_electrons_m³_per_s": {"kT = 2 eV": {"value": 1.2e-15, "with_the_methods'_highest_and_lowest_ionisation_energies": [1.2e-15, 1.4e-15]}, "kT = 3 eV": {"value": 7.5e-15, "with_the_methods'_highest_and_lowest_ionisation_energies": [7.5e-15, 8e-15]}, "kT = 5 eV": {"value": 4e-14, "with_the_methods'_highest_and_lowest_ionisation_energies": [4e-14, 4.2e-14]}, "kT = 10 eV": {"value": 1.9e-13, "with_the_methods'_highest_and_lowest_ionisation_energies": [1.9e-13, 2e-13]}}, "on_G₀W₀'s_levels": {"G₀W₀_levels_[binding_eV,kinetic_eV,electrons,make-up]": [[7.7, 41.4, 2, "82% N 2p"], [8.9, 29.3, 4, "96% C 2p"], [10.5, 40.0, 2, "46% N 2p, 34% C 2p"], [11.7, 34.9, 4, "62% C 2p, 24% H 1s"], [12.7, 35.1, 2, "40% C 2p, 32% H 1s"], [12.9, 29.0, 2, "57% C 2p, 42% H 1s"], [13.1, 37.0, 4, "78% C 2p"], [13.6, 27.4, 4, "60% C 2p, 32% H 1s"], [13.7, 23.7, 2, "88% C 2p"], [13.8, 35.0, 4, "70% C 2p, 27% H 1s"], [15.0, 27.0, 4, "63% C 2p, 26% H 1s"], [15.6, 28.3, 2, "53% C 2p, 25% H 1s"], [17.5, 26.5, 2, "56% C 2p, 30% H 1s"], [17.9, 36.7, 6, "42% C 2p, 25% H 1s"], [22.1, 35.4, 4, "48% C 2s, 33% H 1s"], [22.5, 41.7, 4, "56% C 2s, 30% C 2p"], [23.1, 43.7, 2, "30% N 2s, 25% C 2s"], [26.4, 41.2, 2, "44% C 2s, 25% N 2s"], [27.0, 37.9, 2, "64% C 2s, 25% C 2p"], [279.5, 435.5, 18, "99% C 1s", "DFT's"], [389.9, 601.4, 2, "100% N 1s", "DFT's"]], "BEB_cross_section_Å²": {"8 eV": 0.0692, "10 eV": 0.904, "12 eV": 2.24, "15 eV": 5.45, "20 eV": 12.0, "30 eV": 21.2, "50 eV": 28.4, "70 eV": 29.6, "100 eV": 28.4, "200 eV": 22.2, "500 eV": 12.8, "1000 eV": 7.72}, "its_peak": {"eV": 70, "Å²": 29.6}, "BEB_rate_coefficient_for_Maxwellian_electrons_m³_per_s": {"kT = 2 eV": 1.3e-15, "kT = 3 eV": 8.2e-15, "kT = 5 eV": 4.6e-14, "kT = 10 eV": 2.2e-13}, "agreement": "Its first level, at 7.66 eV, is 3% above ωB97M-V's vertical ionisation energy. Its peak is 11% above that on Hartree–Fock's levels, and its rate at kT = 3 eV is 10% above theirs."}, "in_ωB97M-V": {"dipole_moment_D": 0.47, "mean_polarisability_Å³": 19.7}, "atoms_in_ωB97X-D3(BJ)_Å": "Mg 0.000 0.000 0.000; C -0.132 -1.559 -1.703; C 1.134 -0.918 -1.796; C 0.912 0.459 -2.075; C -0.493 0.668 -2.160; C -1.138 -0.578 -1.928; H -0.301 -2.620 -1.516; H 2.107 -1.402 -1.691; H 1.683 1.216 -2.227; H -0.988 1.614 -2.384; H -2.214 -0.756 -1.945; C 0.151 -0.927 3.894; C -0.772 -0.317 2.824; C -1.827 0.570 3.509; C -1.482 -1.448 2.068; N -0.004 0.445 1.844; H 0.693 -0.129 4.427; H 0.899 -1.583 3.422; H -0.412 -1.512 4.642; H -2.421 0.011 4.251; H -2.510 0.997 2.758; H -1.336 1.408 4.031; H -2.091 -2.078 2.733; H -0.744 -2.109 1.576; H -2.160 -1.035 1.298; H 0.488 1.206 2.294", "run_times": ["ωB97X-D3(BJ) relaxations of a neutral species, with its vibrations, and its single points in four functionals and with spin–orbit coupling, and its ions at that structure, its Hartree–Fock orbitals and its dipole in small fields, in PySCF (26 atoms): 1,032 s on 16 vCPUs (AMD EPYC).", "ωB97X-D3(BJ) single points of a neutral and its cation, with the neutral's Hartree–Fock orbitals and G0W0 levels, in PySCF (26 atoms): 153 s on 16 vCPUs (Intel Xeon)."]}